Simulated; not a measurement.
{"formula": "CoSnF6·6H2O", "space_group": "P-1", "property": "band gap and magnetic moments under pressure", "method": {"name": "r²SCAN+U+rVV10 (U = 2.3 eV on Co), from cells of slightly less and more volume with the shape and atoms relaxed, at 0 K", "program": "dft", "known_error": "In our tests of r²SCAN on nine mostly stiff crystals without moments, the gap's dE/d ln V was on average 1.0 eV from the measured one and its dE/dP 7 meV per GPa, though a soft crystal's error per GPa can be many times that, and those tests say nothing of a magnet's slopes."}, "notes": ["The slopes leave out spin–orbit coupling, which can change them.", "The remaining notes are on the crystal's structure and ground state.", "In our tests on oxides, the gap in r²SCAN with a U missed measured ones by 0.5 eV on average, and was about as often too wide as too narrow.", "r²SCAN+U+rVV10 can choose the wrong magnetic order, or give one to a crystal that really has none.", "With a U, an order of the d orbitals can distort a crystal far more than it really does."], "caution": "Some of these results are doubtful; see the notes after them.", "structure": {"cell": {"a": 6.407, "b": 6.476, "c": 6.582, "alpha": 96.93, "beta": 95.45, "gamma": 95.29}, "sites": [["Co", "1a", 0, 0, 0], ["Sn", "1h", 0.5, 0.5, 0.5], ["O", "2i", 0.0537, 0.8994, 0.6993], ["O", "2i", 0.1138, 0.2974, 0.9481], ["O", "2i", 0.3036, 0.9356, 0.1], ["H", "2i", 0.0534, 0.1775, 0.4037], ["H", "2i", 0.1682, 0.3147, 0.8175], ["H", "2i", 0.1854, 0.8383, 0.6835], ["H", "2i", 0.189, 0.4029, 0.0538], ["H", "2i", 0.3134, 0.8139, 0.1723], ["H", "2i", 0.4081, 0.0461, 0.1699], ["F", "2i", 0.2498, 0.3373, 0.5757], ["F", "2i", 0.3275, 0.573, 0.2597], ["F", "2i", 0.4303, 0.7521, 0.6684]], "relaxed_in": "r²SCAN+U+rVV10 (U = 2.3 eV on Co)", "starting_structure": "a calculated one from the Materials Project"}, "values": {"gap_slope_with_pressure_meV_per_GPa": null, "gap_slope_with_log_volume_eV": null, "least_direct_gap_slope_with_log_volume_eV": null, "log_moment_slope_with_log_volume": null, "hydrostatic_bulk_modulus_GPa": null}, "ground_state": {"method": "r²SCAN+U+rVV10", "program": "dft", "energy_above_hull_meV_per_atom": 0, "band_gap_eV": 3.25, "band_gap_with_spin_orbit_eV": 3.25, "magnetic_order": "ferromagnetic", "kind_of_order_is_decided_in_this_method": false}, "notes_on_the_results": {"notes": ["Under pressure the cell's shape doesn't follow smoothly, so the numbers that follow may be far off, and don't count as results. With 2% less and more volume (steps of 0.02 in ln V), and the shape and atoms relaxed, in the same magnetic order, the pressure changes by +0.25 and −0.55 GPa, which is a bulk modulus of 19.9 GPa. Each 1% of volume changes a by 0.73%, b by 0.39% and c by 0.01%, and the angles too. The r²SCAN+U+rVV10 gap changes by −72 meV when squeezed and by +52 meV when stretched. Those make no single slope. The squeezed side alone gives a dE/d ln V of 3.61 eV and the stretched side 2.59, and neither counts as a result. The least direct gap changes by −60 meV when squeezed and by +39 meV when stretched. Those make no single slope. The squeezed side alone gives a dE/d ln V of 3.02 eV and the stretched side 1.95, and neither counts as a result. The integral of the spin density's size, which is 0.12 μB per atom, changes by +0.02% when squeezed and by −0.02% when stretched, so d ln m/d ln V is −0.01. The net moment doesn't change.", "Its elastic constants didn't settle whether the structure is mechanically stable, and these results are for it with its symmetry kept.", "The remaining notes are on the crystal's structure and ground state.", "The crystal's relaxation began in space group R-3 with 26 atoms in the primitive cell, and didn't keep that symmetry.", "The magnetic order is undecided, since the lowest states are too close to rank with confidence."]}, "run_times": {"this_property": ["r²SCAN+U+rVV10 relaxation in a fixed cell, 11 runs (26 atoms, 150 k-points, spin-polarised): from 35 s (1 step) to 1.7 min (8 steps) on 16 vCPUs, summing to 14 min.", "r²SCAN+U+rVV10 single point with band energies, 3 runs (26 atoms, 150 k-points, bands at 94 k-points, spin-polarised): 32 to 40 s each on 16 vCPUs (AMD EPYC), summing to 1.8 min.", "Together these used 4.3 vCPU-hours."]}}